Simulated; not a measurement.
{"what": "The passage of one Li atom through monolayer h-BN with a single B vacancy whose 3 rim atoms are replaced by O.", "series": ["Metals through monolayer h-BN with a single B vacancy whose 3 rim atoms are replaced by O (the metal changes)", "Li through openings in monolayer h-BN (the opening changes)"], "method": "Plane-wave PAW DFT in our DFT code, with a smooth cutoff about 540 eV, Gaussian smearing of 0.01 eV, a dipole correction and a search for lower electronic states at each minimum and top. Structures, and every value that names no other method, are from r²SCAN+rVV10 on Γ alone, at its own lattice constant. The values of HSE06+rVV10, rev-vdW-DF2, RPBE are single points at those structures, and not their own minima or saddles. HSE06's rVV10 has our DFT code's own fitted damping. RPBE has no dispersion. The periodic cell is neutral, with one guest, and the sheet free-standing, with no substrate, metal film or field. Energies are static, with no zero-point or thermal terms, and with collinear spin and no spin–orbit coupling.", "search": "The learned potential PET-MAD-S 1.6 proposed the structures: it dropped the atom on up to ten spots of each face (or of one, where they're alike) and put it at 16 random places in the sheet, all within 2.3 Å of the defect's middle, and relaxed 4 ways through, of which 1 had its minima relaxed in DFT. The minima and tops given here were then relaxed in r²SCAN+rVV10, with every atom free and the cell fixed, the tops by a climbing elastic band. The atom was also dropped into the widest channel in r²SCAN+rVV10 itself. The path is the lowest over all those hops, which may be joined through copies by symmetry. Hops that looked far lower than the highest weren't climbed. No path was tried on which the atom stays behind in place of one of the sheet's, so a lower route may exist.", "lab_check": "The barriers are unchecked, as we found no measured one for a metal's passage through a known opening. Against related measurements, mostly on supported sheets or bulk crystals, r²SCAN+rVV10 missed two of our marks. Taking a top under the free atom's energy plus 0.3 eV as passable, it gave 4 of 5 reported outcomes (3 of them inferred with DFT's help), but not the only one that was blocked, Au at bilayer silica. For K on graphene it gave a binding 46% (0.46 eV) stronger, and a height just over 7% lower, than those on graphite, against marks of 25% and 7%. It met our marks on 6 bond lengths in graphene's holes (1.2% off on average; 4 are EXAFS fits of N-doped carbon powders) and on adatoms' sites and magnetism (5 of 6 right, but not Co's site).", "known_errors": "The search can miss a lower path or minimum. A second one, with other random starts and twice the effort, moved 5 of 58 random cases' barriers by over 0.1 eV: one down by 0.4 eV (53%), and four up by 8 to 14%. Another learned potential led DFT to a barrier over 0.1 eV lower in 2 of 27 (by 4 to 5%), and to such a deeper minimum in 1 of 28 (by 7% of its binding). Cells about twice as large moved 10 barriers by 0.05 eV on average (1.5% of their mean, but 45% of the smallest), and their binding energies by up to 7%, though the cases that depend most on the k-mesh weren't among them. In 4 cases VASP, on the same structures, differed by up to 0.02 eV in the barrier (at most 8%) and up to 0.13 eV in the binding energy (29% of that one).", "definitions": "A minimum counts if the guest has pulled none of the sheet's atoms from its place and lies within 3.1 Å of the defect's axis, or else only where no other was found. A landing is the lowest such one that an atom dropped from that side relaxed into, which can lie within the sheet, or at which the proposed paths stopped at over 0.5 Å from the middle on that side, if the way from there has the same top. A barrier is the path's top over that landing, so it leaves out the energy to get away again afterwards. The binding energy is the free atom's and the empty sheet's, less that of the deepest minimum that counts, which needn't lie on the path. A height is over the sheet's middle plane, as that lies about the atom. The solid metal is bcc Li.", "empty_sheet": {"cell": "O3B35N33", "unstrained_lattice_constant_A": 2.499, "faces_are_alike": true, "widest_straight_channel_radius_to_the_nuclei_A": 1.54, "buckling_A": 0.01, "cell_moment_muB": {"r²SCAN+rVV10": 0.0, "HSE06+rVV10": 0.0, "rev-vdW-DF2": 0.0, "RPBE": 0.0}, "highest_filled_and_lowest_empty_level_from_the_upper_vacuum_eV": {"r²SCAN+rVV10": [-6.14, -0.83], "HSE06+rVV10": [-6.69, -1.02]}, "about": "This is the lowest form that was found from starts near the plain cut. One whose atoms have hopped to other sites could be lower.", "largest_move_as_the_opening_relaxed_A": 0.1}, "free_atom_moment_muB": {"r²SCAN+rVV10": 1.0, "HSE06+rVV10": 1.0, "rev-vdW-DF2": 1.0, "RPBE": 1.0}, "energies": {"barrier_from_above_eV": {"r²SCAN+rVV10": 0.94, "HSE06+rVV10": 0.83, "rev-vdW-DF2": 0.85, "RPBE": 1.05}, "binding_energy_eV": {"r²SCAN+rVV10": 1.08, "HSE06+rVV10": 1.07, "rev-vdW-DF2": 1.14, "RPBE": 0.71}, "top_over_the_free_atom_eV": {"r²SCAN+rVV10": -0.14, "HSE06+rVV10": -0.25, "rev-vdW-DF2": -0.29, "RPBE": 0.35}, "deepest_minimum_over_the_solid_metal_eV": {"r²SCAN+rVV10": 0.54}, "top_over_the_solid_metal_eV": {"r²SCAN+rVV10": 1.48}, "deepest_minimum_over_an_adatom_on_the_perfect_sheet_eV": {"r²SCAN+rVV10": -0.93, "HSE06+rVV10": -0.94, "rev-vdW-DF2": -0.97, "RPBE": -0.77}, "top_over_an_adatom_on_the_perfect_sheet_eV": {"r²SCAN+rVV10": 0.0, "HSE06+rVV10": -0.11, "rev-vdW-DF2": -0.12, "RPBE": 0.28}}, "agreement": {"barrier_from_above": "The 4 functionals span 0.22 eV (23% of r²SCAN+rVV10's value), and agree on the sign.", "binding_energy": "The 4 functionals span 0.43 eV (40% of r²SCAN+rVV10's value), and agree on the sign.", "top_over_the_free_atom": "The 4 functionals span 0.64 eV (457% of r²SCAN+rVV10's value), and differ in sign."}, "rates": {"about": "log₁₀ of the passages a second of an atom at the upper landing, by Arrhenius's law with an assumed, and not calculated, attempt frequency of 10¹³ per second. It leaves out getting away on the far side, and the atom's leaving by easier ways.", "at_100_C": {"r²SCAN+rVV10": 0.3, "HSE06+rVV10": 1.8, "rev-vdW-DF2": 1.5, "RPBE": -1.2, "spread_in_decades": 3.0}, "at_400_C": {"r²SCAN+rVV10": 6.0, "HSE06+rVV10": 6.8, "rev-vdW-DF2": 6.6, "RPBE": 5.1, "spread_in_decades": 1.6}}, "landing_from_above": {"height_A": 1.2, "nearest_neighbours_A": {"O": [1.92, 1.92, 1.92]}, "guest_hirshfeld_moment_muB": 0.49, "guest_bader_charge_e": 0.43, "largest_move_of_a_sheet_atom_A": 0.15, "cell_moment_muB": {"r²SCAN+rVV10": 1.0, "HSE06+rVV10": 1.0, "rev-vdW-DF2": 0.99, "RPBE": 1.0}, "highest_filled_and_lowest_empty_level_from_the_upper_vacuum_eV": {"r²SCAN+rVV10": [-2.34, -1.71], "HSE06+rVV10": [-2.42, -1.81]}}, "top_of_the_path": {"height_A": -0.01, "nearest_neighbours_A": {"O": [1.65, 1.65, 1.65]}, "guest_hirshfeld_moment_muB": 0.18, "guest_bader_charge_e": 0.87, "largest_move_of_a_sheet_atom_A": 0.25, "cell_moment_muB": {"r²SCAN+rVV10": 1.0, "HSE06+rVV10": 1.0, "rev-vdW-DF2": 0.0, "RPBE": 0.07}, "highest_filled_and_lowest_empty_level_from_the_upper_vacuum_eV": {"r²SCAN+rVV10": [-1.97, -1.59], "HSE06+rVV10": [-1.94, -1.64]}, "energy_of_bending_the_sheet_alone_eV": 0.49}, "path": {"about": "From above to below, in r²SCAN+rVV10. Energies count from the landing from above, and the images' include the smearing's entropy.", "steps": [{"minimum_eV": 0.0, "height_A": 1.2, "nearest_neighbours_A": {"O": [1.92, 1.92, 1.92]}}, {"hop": "climbed", "top_eV": 0.94, "images_height_A": [1.2, 0.99, -0.01, -0.91, -1.2], "images_eV": [0.0, 0.09, 0.94, 0.13, 0.0], "images_cell_moment_muB": [1.0, 1.0, 1.0, 1.0, 1.0]}, {"minimum_eV": 0.0, "height_A": -1.2, "nearest_neighbours_A": {"O": [1.92, 1.92, 1.92]}}], "crosses_this_far_from_the_axis_A": 0.0}, "structures": {"about": "Cartesian positions in Å, from r²SCAN+rVV10, of the guest and of 24 of the sheet's atoms about its way.", "cell": [[14.996, 0.0, 0.0], [-7.498, 12.987, 0.0], [0.0, 0.0, 14.0]], "empty": ["O 1.34 -0.77 0.00", "B -1.22 2.17 0.00", "O 0.00 1.54 0.00", "N -1.25 3.62 0.00", "B 1.27 -2.14 0.00", "N 2.51 -2.89 0.00", "B 2.49 -0.03 0.00", "N 3.76 -0.73 0.00", "B 1.22 2.17 0.00", "N 2.46 1.42 0.00", "B 0.00 4.34 0.00", "N 1.25 3.62 0.00", "B 3.76 -2.17 0.00", "B 3.72 2.15 0.00", "N -3.76 -0.73 0.00", "B -3.76 -2.17 0.00", "N -2.51 -2.89 0.00", "B -2.49 -0.03 0.00", "O -1.34 -0.77 0.00", "B -3.72 2.15 0.00", "N -2.46 1.42 0.00", "B 0.00 -4.30 0.00", "B -1.27 -2.14 0.00", "N 0.00 -2.84 0.00"], "landing_from_above": ["Li 0.00 0.00 1.28", "O 1.34 -0.77 0.14", "B -1.23 2.19 0.06", "O 0.00 1.55 0.14", "N -1.25 3.62 -0.01", "B 1.28 -2.16 0.06", "N 2.51 -2.89 -0.01", "B 2.51 -0.03 0.06", "N 3.76 -0.73 -0.01", "B 1.23 2.19 0.06", "N 2.46 1.42 0.05", "B 0.00 4.34 -0.01", "N 1.25 3.62 -0.01", "B 3.76 -2.17 -0.02", "B 3.73 2.15 0.01", "N -3.76 -0.73 0.00", "B -3.76 -2.17 -0.01", "N -2.51 -2.89 0.00", "B -2.51 -0.03 0.07", "O -1.34 -0.77 0.15", "B -3.73 2.15 0.02", "N -2.46 1.42 0.05", "B 0.00 -4.31 0.01", "B -1.28 -2.16 0.07", "N 0.00 -2.84 0.05"], "top_of_the_path": ["Li 0.00 -0.01 -0.03", "O 1.42 -0.82 -0.24", "B -1.26 2.23 0.01", "O 0.00 1.64 -0.09", "N -1.26 3.64 0.02", "B 1.30 -2.20 -0.08", "N 2.53 -2.91 -0.04", "B 2.56 -0.03 -0.15", "N 3.79 -0.73 -0.09", "B 1.26 2.23 -0.10", "N 2.46 1.42 -0.13", "B 0.00 4.36 -0.01", "N 1.26 3.64 -0.06", "B 3.77 -2.18 -0.06", "B 3.74 2.16 -0.09", "N -3.79 -0.73 0.08", "B -3.77 -2.18 0.07", "N -2.52 -2.91 0.05", "B -2.56 -0.03 0.12", "O -1.42 -0.82 0.21", "B -3.74 2.16 0.06", "N -2.46 1.42 0.07", "B 0.00 -4.32 0.01", "B -1.30 -2.20 0.08", "N 0.00 -2.84 0.00"]}, "run_times": ["relaxation with r²SCAN+rVV10 in our DFT code (2 atoms): 4 s on 8 vCPUs (AMD EPYC).", "starting structures, relaxed by the learned potential PET-MAD-S 1.6 (71 atoms): 59 s on 4 vCPUs (AMD EPYC).", "r²SCAN+rVV10 relaxations in our DFT code, with searches for lower electronic states, 7 runs (71 to 72 atoms): 30 to 94 s each on 16 vCPUs (AMD EPYC).", "a search for resting places and paths, by the learned potential PET-MAD-S 1.6 (72 atoms): 471 s on 8 vCPUs (AMD EPYC).", "r²SCAN+rVV10 climbing elastic band in our DFT code, with a search for lower electronic states at its top (72 atoms): 519 s on 16 vCPUs (AMD EPYC).", "single points in our DFT code, with searches for lower electronic states, by r²SCAN+rVV10, rev-vdW-DF2, RPBE, 4 runs (1 to 72 atoms): 58 to 769 s each on 16 vCPUs (AMD EPYC, Intel Xeon).", "HSE06+rVV10 single point in our DFT code, started from r²SCAN+rVV10's, with searches for lower electronic states, 4 runs (1 to 72 atoms): 16 to 28 s each on one H200.", "single points in our DFT code, with searches for lower electronic states, by r²SCAN+rVV10 (71 atoms): 35 s on 16 vCPUs (AMD EPYC).", "r²SCAN+rVV10 relaxation of the solid metal in our DFT code (1 atoms): 17 s on 8 vCPUs (AMD EPYC)."]}